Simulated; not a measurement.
{"formula": "Li2CO3", "space_group": "C2/c", "property": "the electronic and static permittivities, Born charges and optical vibrations at Γ", "method": {"name": "a repeat of the dielectric response, starting from the crystal as relaxed in r²SCAN", "program": "VASP 6.6.1", "run_in": "r²SCAN", "the_first_calculation_was_run_in": "r²SCAN", "as_run": ["VASP calculated the response to a field from finite fields, and the vibrations at Γ from displacements in r²SCAN, for the crystal as our DFT code relaxed it."], "by_quantity": ["birefringence: r²SCAN, of the electrons alone, at long wavelengths; in size", "refractive index: r²SCAN, of the electrons alone, at long wavelengths"], "the_first_calculation_in_general": "Perturbation theory gives the electronic permittivity and, except in most magnets, the Born charges. Where it can't take the ground state's functional, another stands in. Harmonic vibrations give the ions' part. Against measurements, r²SCAN's electronic permittivity was typically 5% off (HSE06's 2%), at worst 31% high or 66% low, and the top frequency 3%. Across 120 crystals, r²SCAN's static permittivity was typically 4% off below 20, and 21% above. Our DFT code gives the electrons' response and force constants. A repeat uses VASP. Our own scripts take slopes where runs give only forces or Berry phases, impose symmetry and sum rules, find the modes, and apply Gonze and Lee's formulas.", "caveats": ["VASP's response to a field is on a fixed k-mesh, and unlike our DFT code's has no test of its own error."]}, "notes": ["VASP calculated the response to a field from finite fields, and the vibrations at Γ from displacements in r²SCAN, for the crystal as our DFT code relaxed it.", "VASP's response to a field is on a fixed k-mesh, and unlike our DFT code's has no test of its own error. We set its finite fields up to 2.5 times as strong as those from which VASP warns of tunnelling."], "values": {"electronic_permittivity": 2.33, "static_permittivity": 5.1, "refractive_index": 1.527, "birefringence": 0.142, "lowest_optical_vibration_at_Γ_in_cm⁻¹": 98, "highest_vibration_at_Γ_without_the_longitudinal_shift_in_cm⁻¹": 1482, "highest_vibration_at_Γ_with_the_longitudinal_shift_in_cm⁻¹": 1619}, "structure": {"cell": {"a": 8.311, "b": 4.971, "c": 6.13, "beta": 114.1}, "sites": [["Li", "8f", 0.1971, 0.0522, 0.3369], ["C", "4e", 0, 0.5659, 0.25], ["O", "4e", 0, 0.8219, 0.25], ["O", "8f", 0.1468, 0.4352, 0.3136]], "relaxed_in": "r²SCAN", "starting_structure": "a measured one from the Crystallography Open Database"}, "notes_on_the_results": {"notes": ["Electronic permittivity ε∞, with the ions held: 2.47 along b, and from 2.05 to 2.48 in the plane of a and c, with a mean of 2.33. Well below the gap and above the vibrations, the mean gives a refractive index of 1.527, and the birefringence is 0.142.", "Born charges in e, as means over directions: Li +1.05, C +2.08 (principal values +0.47, +2.86 and +2.92), O1 −1.37 (principal values −2.28, −1.14 and −0.70), O2 −1.40 (principal values −2.32, −1.04 and −0.85).", "Static permittivity, with the ions free and the cell held: 4.70 along b, and from 4.81 to 5.66 in the plane of a and c, with a mean of 5.06. Of the 2.72 that the ions add to the mean, 0.58 comes from the vibration at 376 cm⁻¹ (kinetic energy 69% Li and 28% O), 0.54 from that at 139 cm⁻¹ (87% O and 12% Li) and 0.37 from that at 518 cm⁻¹ (83% Li and 15% O). The polar vibrations' mean frequency, weighted by what each adds and taken over inverse squares, is 266 cm⁻¹.", "Optical vibrations at Γ, without the longitudinal shift, run from 98 to 1482 cm⁻¹, and number 33. The lowest one's kinetic energy is 80% O and 12% C, and the highest one's 73% C and 27% O. With the field that a long polar wave brings, the highest frequency in any direction is 1619 cm⁻¹."]}, "run_times": {"this_calculation": ["VASP, r²SCAN finite-field permittivity and Born charges with their ground state (12 atoms, 48 k-points): 11 min on 16 vCPUs (AMD EPYC).", "VASP, r²SCAN forces in one displaced cell for Γ phonons, 20 runs (12 atoms, 72 k-points): 48 to 87 s each on 16 vCPUs, summing to 21 min.", "Together these used 8.7 vCPU-hours."]}}